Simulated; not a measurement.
{"formula": "MnSn3S6", "space_group": "P2_1/m", "property": "refractive index and optical absorption", "method": {"name": "r²SCAN by independent particles, moved to HSE06's gap, without excitons, local fields, phonons or spin–orbit coupling", "program": "dft", "known_error": "We have no test on magnets, and in our tests on 54 other crystals with direct gaps over 1.2 eV, it missed the refractive index measured below the gap by 3% on average."}, "notes": ["In a magnet one shift for all transitions is crude, and those within an ion's own shell, which colour many such crystals, are missing. Its magnetic order, with its orbitals, has less symmetry than the given structure, and so adds to any difference between polarisations. Domains, or warmth, would average that part out.", "HSE06 can hold up moments and open a false gap in a compound that is really a metal, as many with one d electron or a mixed valence are.", "The onsets share the error of HSE06's gap. In our tests on eight chalcogenides of divalent manganese, HSE06 missed the measured gap by 0.3 eV on average, and was about 1 eV too narrow in the one oxide.", "The remaining notes are on the crystal's structure and ground state.", "r²SCAN can choose the wrong magnetic order, or give one to a crystal that really has none."], "caution": "The crystal's structure or ground state is in some doubt; see the notes after the results.", "values": {"refractive_index_at_long_wavelengths": 3.07, "electronic_permittivity": 9.41, "refractive_index_at_589_nm": 3.25, "refractive_index_at_589_nm_by_polarisation": {"at 19° from c": 3.0, "at 32° from b": 3.17, "at 27° from a": 3.56}, "birefringence_at_long_wavelengths": 0.091, "birefringence_at_589_nm": 0.558, "abbe_number": null, "onset_of_direct_absorption_at_1_per_μm_eV": 1.33, "onset_above_band_gap_eV": 0.11, "onset_of_direct_absorption_at_10_per_μm_eV": 1.84, "direct_absorption_at_589_nm_per_μm": 14, "efficiency_of_an_ideal_solar_cell_0.5_μm_thick_by_direct_absorption_percent": 29.5}, "structure": {"cell": {"a": 9.229, "b": 3.765, "c": 12.964, "beta": 94.99}, "sites": [["Mn", "2e", 0.044, 0.25, 0.1356], ["Sn", "2e", 0.127, 0.25, 0.6021], ["Sn", "2e", 0.3906, 0.25, 0.377], ["Sn", "2e", 0.6636, 0.25, 0.9606], ["S", "2e", 0.1565, 0.25, 0.9636], ["S", "2e", 0.4091, 0.25, 0.5942], ["S", "2e", 0.5085, 0.25, 0.1168], ["S", "2e", 0.8002, 0.25, 0.8027], ["S", "2e", 0.8561, 0.25, 0.5416], ["S", "2e", 0.8666, 0.25, 0.2699]], "relaxed_in": "r²SCAN", "starting_structure": "a calculated one from the Alexandria database"}, "ground_state": {"method": "r²SCAN", "program": "dft", "energy_above_hull_meV_per_atom": 56, "magnetic_order": "antiferromagnetic"}, "notes_on_the_results": {"notes": ["Every transition is moved up by 0.59 eV, which makes the least direct gap 1.27 eV, as in HSE06. The band gap in HSE06 is 1.21 eV, and without phonons nothing is absorbed between the two.", "The transition across r²SCAN's least direct gap is weak: its Kane energy 2|p|²/m is 0.02 eV, as a mean over polarisations. The first transition at that point whose mean Kane energy is 1 eV or more lies 2.49 eV higher.", "The polarisations' onsets lie close together: their spread, from where one reaches 1 per μm to where all do, is 0.08 eV.", "Up to 8 eV, the mean ε₂, smoothed by 0.1 eV, has a peak of 12 at 5.4 eV.", "Light of 589 nm lies above the direct gap, so the index there is the real part of a complex one, which we haven't tested and which can change fast with the wavelength. The mean index doesn't rise from 656 nm to 486, where it is 3.44 and 3.17, so it has no Abbe number.", "Sunlight (AM1.5G) offers 39.4 mA/cm² above the band gap of 1.21 eV, of which a film 500 nm thick on a mirror, with no reflection at its front, absorbs 35.0 by direct transitions. With only the radiative loss of a perfect absorber with that gap, a film's efficiency would be 29.5%.", "The remaining notes are on the crystal's structure and ground state.", "The crystal's relaxation moved far from the starting structure.", "In its magnetic order, a distortion shifts atoms by up to 0.03 Å, which is averaged out in the structure that is given.", "Without a U, the gap in r²SCAN of a compound with moments on an open d shell can be several times too narrow."]}, "run_times": {"this_property": ["HSE06 single point with band energies (40 atoms, 8 k-points, bands at 7 k-points, spin-polarised): 76 s on 32 vCPUs (AMD EPYC).", "r²SCAN single point with independent-particle optics (40 atoms, 60 k-points, 373 bands, k·p interpolation between the k-points, spin-polarised): 5.0 min on 16 vCPUs (AMD EPYC).", "r²SCAN single point with independent-particle optics (40 atoms, 60 k-points, 1 k-point for the optics, 77 empty bands, spin-polarised): 1.9 min on 16 vCPUs (AMD EPYC).", "Together these used 2.5 vCPU-hours."]}}